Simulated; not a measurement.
{"formula": "CsGdZnPo3", "space_group": "Cmcm", "property": "magnetic ground state among collinear orders", "method": {"name": "r²SCAN+rVV10", "program": "dft", "known_error": "On compounds whose moments are Gd's in our tests, it told rightly whether a magnet has a net moment or is an antiferromagnet in 74 of 88, and gave a net moment to 14 of the 68 antiferromagnets."}, "notes": ["The moments are spins alone, and a site's is that within a sphere whose radius is about 0.4 of its atom's shortest bond.", "The values with spin–orbit coupling rest on a further run, with no atom moved and the spins started along c. All the others leave it out.", "Nearly all the compounds of Po from which the hull is built are copies of like elements' compounds, so a missing competing phase is likelier than usual.", "The ground state's band edges weren't searched for again with spin–orbit coupling, so its gap with that may be too wide. The ground state's two gaps alone don't show whether spin–orbit coupling has inverted the bands.", "Without spin–orbit coupling, the gap in r²SCAN+rVV10 of a compound of Pb, Bi or Po can be far wider than the real one, as it is in PbTe and Bi₂Te₃.", "With spin–orbit coupling a gap in r²SCAN+rVV10 is usually too narrow, unless the bands are inverted, so it needn't be nearer the real one than the gap without."], "caution": "Some of these results are doubtful; see the notes after them.", "values": {"magnetic_order": "antiferromagnetic", "kind_of_order_is_decided_in_this_method": true, "net_moment_μB_per_formula_unit": 0.0, "site_moments_μB": {"Gd": [7.04, -7.04]}, "with_spin_orbit": {"sizes_of_spin_moments_μB": {"Gd": 7.0}}, "without_it_on_the_same_k_points": {"sizes_of_spin_moments_μB": {"Gd": 7.04}}, "list_of_orders": [{"order": "the ground state's order (spins opposed in all of the Gd–Gd pairs at 4.51 Å, all at 5.97 Å and half at 8.79 Å)", "energy_meV_per_magnetic_atom": -2.9}, {"order": "spins opposed in none of the Gd–Gd pairs at 4.51 Å, all at 5.97 Å and none at 8.79 Å", "energy_meV_per_magnetic_atom": -1.9}, {"order": "spins opposed in none of the Gd–Gd pairs at 4.51 Å, all at 5.97 Å and all at 8.79 Å", "energy_meV_per_magnetic_atom": -1.9}, {"order": "spins opposed in all of the Gd–Gd pairs at 4.51 Å, half at 5.97 Å and half at 8.79 Å", "energy_meV_per_magnetic_atom": -1.6}, {"order": "parallel spins", "energy_meV_per_magnetic_atom": 0}]}, "structure": {"cell": {"a": 4.505, "b": 16.981, "c": 11.949}, "sites": [["Cs", "4c", 0, 0.254, 0.25], ["Gd", "4a", 0, 0, 0], ["Zn", "4c", 0, 0.541, 0.25], ["Po", "4c", 0, 0.9393, 0.25], ["Po", "8f", 0, 0.3732, 0.5566]], "relaxed_in": "r²SCAN+rVV10", "starting_structure": "a guess, made by putting other elements into another crystal's structure, with its cell estimated from like compounds, by learned potentials and a fit to DFT's volumes"}, "ground_state": {"method": "r²SCAN+rVV10", "program": "dft", "energy_above_hull_meV_per_atom": 0}, "notes_on_the_results": {"notes": ["By their coarse meshes of k-points, the list's energies can be several meV off.", "Spins are opposed in all of the Gd–Gd pairs at 4.51 Å and in all at 5.97 Å. The spins form alternating (112) layers, 3.5 Å apart.", "This is the lowest state found from nine collinear starts. The list's distances and energies, per Gd, are from rougher runs with fewer k-points, on the structure relaxed from parallel spins. With the two compared states relaxed and with the full k-points, this state lies 1.8 meV per Gd below parallel spins. The list leaves out further states, from −1.2 up."]}}